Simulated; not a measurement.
{"formula": "LaGeSb", "space_group": "Cmcm", "property": "optical response and colour of a metal", "method": {"name": "r²SCAN+rVV10", "program": "dft", "known_error": "In our tests on 21 metals, its reflectance near 633 nm missed the measured one by 4 percentage points in the median, but by 19 to 28 in copper, TiN and AuAl₂, and in an earlier test by 38 in VN."}, "notes": ["The spectrum is that of independent particles, without local fields or spin–orbit coupling. The free electrons' damping isn't calculated, but taken as 0.1 eV. The transitions between bands are smeared by 0.1 eV, and their lifetimes, which would smooth peaks and dips, are left out.", "A reflectance is a flat surface's at normal incidence, and the colour is that of its mirror reflection in daylight. They and ε are means over polarisations. The film is free-standing and has that mean ε, and the sunlight is AM1.5G. The sphere is far smaller than the wavelength, and a value for a range is a mean over photon energy. The dip is the lowest clear local minimum from 390 to 750 nm, and its place is only rough.", "r²SCAN+rVV10 misplaces the f levels of La, so the transitions from or to them are unreliable.", "The lowest plasmon is taken as the first energy at which ε₁ rises through zero with an ε₂ under 2, or under 5 if that zero is sharp. The strongest peak of energy loss can lie far higher. Over 8 eV ε₁ often grazes zero, so the plasmon can be many eV wide, and another zero could have counted. Its energy hasn't been tested against measurement."], "values": {"unscreened_plasma_energy_of_free_electrons_eV": 4.47, "least_unscreened_plasma_energy_over_polarisations_eV": 1.47, "polarisation_of_plasmon_and_onset": "along a", "lowest_plasmon_eV": 14.35, "interband_onset_eV": null, "reflectance_percent": {"450 nm": 45, "550 nm": 48, "633 nm": 47, "650 nm": 48}, "permittivity_at_633_nm": {"ε1": 3.0, "ε2": 13}, "dip_in_reflectance": {"wavelength_nm": 480, "reflectance_percent": 42}, "interband_ε2": {"0.5 eV": 33, "0.75 eV": 30, "1 eV": 24, "1.25 eV": 21, "1.5 eV": 14, "2 eV": 13, "3 eV": 16, "5 eV": 8.7}, "colour_CIELAB": {"L*": 74, "a*": 1, "b*": 2, "C*": 2}, "sunlight_absorbed_by_an_opaque_piece_percent": 45, "daylight_through_a_10_nm_film_percent": 33, "width_of_hyperbolic_range_eV": 0.52, "absorption_of_a_small_sphere_in_water_um2_per_um3": {"400 to 700 nm": 15, "700 to 1350 nm": 5.6}, "mean_interband_ε2_from_800_to_2500_nm": 24}, "structure": {"cell": {"a": 4.423, "b": 17.733, "c": 4.132}, "sites": [["La", "4c", 0, 0.1018, 0.25], ["Ge", "4c", 0, 0.4564, 0.25], ["Sb", "4c", 0, 0.748, 0.25]], "relaxed_in": "r²SCAN+rVV10", "starting_structure": "a calculated one, made by putting other elements into a structure from the Materials Project or the Crystallography Open Database and relaxing it with the learned potential PET-OMat"}, "ground_state": {"method": "r²SCAN+rVV10", "program": "dft", "energy_above_hull_meV_per_atom": 66, "magnetic_order": "none"}, "notes_on_the_results": {"notes": ["The free electrons' plasma energy is 4.47 eV (5.9 along a, 1.5 along b and 4.9 along c). The plasmon is given for light polarised along a, where the crystal conducts best. That polarisation's ε₁ first rises through zero at 2.44 eV, but with an ε₂ of 10 that is too damped to count as a plasmon. The lowest zero that is sharp, or has little loss, is the plasmon at 14.35 eV.", "Up to 8 eV, the mean ε₂ of the transitions between bands has a local peak of 16 at 3.0 eV. For light polarised along a, the ε₂ of the transitions between bands is already over 1 at 0.3 eV, the lowest energy that is looked at, so no onset is given. A clear window, in which it stays under 1 just above the plasmon, is looked for only where the plasmon lies under 5 eV.", "At 633 nm, by axis, ε is −2.2 + 11i along a, 14 + 11i along b and −2.4 + 15i along c. Depending on the polarisation, it reflects 49% along a, 40% along b and 53% along c, a contrast of 12 points by the unrounded values.", "The absorption of a small sphere of it in water has no strong, clear peak between 0.5 and 5 eV, but rises to 61 μm² per μm³ by 5 eV. The sphere's plasmon needs ε₁ near −3.5 and a small ε₂.", "From 0.43 eV to 0.95 eV the crystal is hyperbolic: ε₁ is negative for one polarisation and positive for another, and in both larger in size than ε₂. The loss matters least at 0.65 eV, where ε is −74 + 43i along a, 18 + 10i along b and −42 + 63i along c. Its lower end is set by the positive ε₁, and just beyond it ε is 11 + 12i along b. Its upper end is set by the negative ε₁, and just beyond it ε is −31 + 31i along a."]}, "run_times": {"this_property": ["r²SCAN+rVV10 single point with independent-particle optics (6 atoms, 384 k-points, 192-point k-mesh for the optics, 111 bands, k·p interpolation between the k-points): 92 s on 4 vCPUs (AMD EPYC)."]}}